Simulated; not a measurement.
{"series": "cyclo[C(CHC)CCHCHCH]* + O* → cyclo[C(CHC)CCCHCH]* + OH*, on the clean faces of conductors", "what_changes": "the face", "about": "These values are gathered from the members' own records, and the series may have further members that aren't given here. A pair of members is compared in the methods that have both. The methods disagree on it if two put it in opposite orders, each by more than any stated margin, and it's otherwise too close to tell if one is within that margin. Signs are counted likewise. A percentage is null where the mean size is within the margin. Agreement between methods doesn't show that they're right.", "quantities": [{"quantity": "the reaction's energy, in eV", "methods_and_checks": ["Plane-wave PAW DFT. rev-vdW-DF2 made the structures and vibrations, from starts that learned potentials proposed, and r²SCAN+rVV10, optB88-vdW and RPBE are single points on those structures. optB88-vdW is close kin to rev-vdW-DF2, so their agreement shows little, and RPBE has no dispersion, so it binds large fragments too weakly. A star marks what is adsorbed. Each fragment is alone in its cell on a clean face, where a film that grows is crowded and rough. Energies are electronic, with no zero-point energy unless they say so. Against 9 binding energies of H, O and small molecules on Ru, Rh and Ir, derived from measurements, the mean absolute error was 0.33 eV (29% of the mean size) in rev-vdW-DF2, 0.49 (43%) in r²SCAN+rVV10, 0.33 (29%) in optB88-vdW and 0.29 (25%) in RPBE. In rev-vdW-DF2, all of them were too strong. RPBE's error is mostly that of NH₃ and two alkanes, which it binds too weakly or not at all. In rev-vdW-DF2, 7 differences between them of over 0.2 eV (0.61 on average) were 25% off, and 100% had the right sign. So rev-vdW-DF2 missed our pass mark (0.2 eV and 25%, with differences under 50% off and 85% right in sign). Trends between faces are barely tested. No measured case had a halogen, a precursor or a large ligand, or was on Mo or a compound."], "members": [{"member": "Ir(111)", "rev-vdW-DF2": 0.72, "r²SCAN+rVV10": 0.84, "optB88-vdW": 0.57, "RPBE": 0.28}, {"member": "Rh(211)", "rev-vdW-DF2": -0.01, "r²SCAN+rVV10": -0.02, "optB88-vdW": 0.03, "RPBE": 0.01}, {"member": "Ru(0001)", "rev-vdW-DF2": 0.76, "r²SCAN+rVV10": 0.7, "optB88-vdW": 0.79, "RPBE": 0.73}], "agreement": {"margin": 0.05, "all methods but RPBE": {"on_each_member's_sign": {"agree": 2, "disagree": 0, "too_close_to_tell": 1}, "on_each_pair's_order": {"agree": 2, "disagree": 1}}, "all methods": {"on_each_member's_sign": {"agree": 2, "disagree": 0, "too_close_to_tell": 1}, "on_each_pair's_order": {"agree": 2, "disagree": 1}}, "r²SCAN+rVV10 against rev-vdW-DF2": {"on_each_member's_sign": {"agree": 2, "disagree": 0, "too_close_to_tell": 1}, "on_each_pair's_order": {"agree": 2, "disagree": 0, "too_close_to_tell": 1}, "mean_difference": 0.0167, "mean_absolute_difference_as_percent_of_the_mean_size": 12.8, "mean_absolute_difference_in_changes_between_members_as_percent_of_their_mean_size": 23.4}, "optB88-vdW against rev-vdW-DF2": {"on_each_member's_sign": {"agree": 2, "disagree": 0, "too_close_to_tell": 1}, "on_each_pair's_order": {"agree": 2, "disagree": 0, "too_close_to_tell": 1}, "mean_difference": -0.0267, "mean_absolute_difference_as_percent_of_the_mean_size": 14.8, "mean_absolute_difference_in_changes_between_members_as_percent_of_their_mean_size": 24.7}, "RPBE against rev-vdW-DF2": {"on_each_member's_sign": {"agree": 2, "disagree": 0, "too_close_to_tell": 1}, "on_each_pair's_order": {"agree": 2, "disagree": 0, "too_close_to_tell": 1}, "mean_difference": -0.15, "mean_absolute_difference_as_percent_of_the_mean_size": 32.9, "mean_absolute_difference_in_changes_between_members_as_percent_of_their_mean_size": 59.7}}}, {"quantity": "the barrier, as the rise from the reactants to the highest of them, the top and the products, in eV", "methods_and_checks": ["Plane-wave PAW DFT. rev-vdW-DF2 made the structures and vibrations, from starts that learned potentials proposed, and r²SCAN+rVV10, optB88-vdW and RPBE are single points on those structures. optB88-vdW is close kin to rev-vdW-DF2, so their agreement shows little, and RPBE has no dispersion, so it binds large fragments too weakly. A star marks what is adsorbed. Each fragment is alone in its cell on a clean face, where a film that grows is crowded and rough. Energies are electronic, with no zero-point energy unless they say so. Against 15 barriers of small molecules on Ru, Rh, Ir and NiAl, derived from measurements (three are those of functionals that match molecular beams, one of them RPBE), the mean absolute error was 0.41 eV (46% of the mean size) in rev-vdW-DF2, 0.50 (55%) in r²SCAN+rVV10, 0.35 (39%) in optB88-vdW and 0.16 (18%) in RPBE. On average rev-vdW-DF2 put the 7 from the gas 0.56 eV (77%) too low, the 5 splittings on the surface 0.29 eV (31%) too low and the 3 recombinations 0.28 eV (22%) too high. In rev-vdW-DF2, 29 differences between them of over 0.2 eV (0.87 on average) were 58% off, and 86% had the right sign. So rev-vdW-DF2 missed our pass mark (0.2 eV and 25%, with differences under 50% off and 85% right in sign). RPBE met it. Trends between faces are barely tested. No measured case had a halogen, a precursor or a large ligand, or was on Mo or a silicide."], "members": [{"member": "Ir(111)", "rev-vdW-DF2": 1.55, "r²SCAN+rVV10": 1.67, "optB88-vdW": 1.49, "RPBE": 1.38}, {"member": "Rh(211)", "rev-vdW-DF2": 1.52, "r²SCAN+rVV10": 1.52, "optB88-vdW": 1.58, "RPBE": 1.75}, {"member": "Ru(0001)", "rev-vdW-DF2": 1.7, "r²SCAN+rVV10": 1.75, "optB88-vdW": 1.73, "RPBE": 1.68}], "agreement": {"margin": 0.05, "all methods but RPBE": {"on_each_member's_sign": {"agree": 3, "disagree": 0}, "on_each_pair's_order": {"agree": 2, "disagree": 1}}, "all methods": {"on_each_member's_sign": {"agree": 3, "disagree": 0}, "on_each_pair's_order": {"agree": 1, "disagree": 2}}, "r²SCAN+rVV10 against rev-vdW-DF2": {"on_each_member's_sign": {"agree": 3, "disagree": 0}, "on_each_pair's_order": {"agree": 2, "disagree": 0, "too_close_to_tell": 1}, "mean_difference": 0.0567, "mean_absolute_difference_as_percent_of_the_mean_size": 3.6, "mean_absolute_difference_in_changes_between_members_as_percent_of_their_mean_size": 66.7}, "optB88-vdW against rev-vdW-DF2": {"on_each_member's_sign": {"agree": 3, "disagree": 0}, "on_each_pair's_order": {"agree": 2, "disagree": 0, "too_close_to_tell": 1}, "mean_difference": 0.01, "mean_absolute_difference_as_percent_of_the_mean_size": 3.1, "mean_absolute_difference_in_changes_between_members_as_percent_of_their_mean_size": 66.7}, "RPBE against rev-vdW-DF2": {"on_each_member's_sign": {"agree": 3, "disagree": 0}, "on_each_pair's_order": {"agree": 1, "disagree": 1, "too_close_to_tell": 1}, "mean_difference": 0.0133, "mean_absolute_difference_as_percent_of_the_mean_size": 8.8, "mean_absolute_difference_in_changes_between_members_as_percent_of_their_mean_size": 222.2}}}]}